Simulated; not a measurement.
{"material": "amorphous SiO₂/largely crystalline HfO₂ with an oxide layer of 50% Dy and 50% Sn", "family": "dipole layers between amorphous silica and largely crystalline hafnia", "design": {"dopant": "Sn", "codopant": "Dy", "share": 50}, "added_cations_1e14_per_cm2": {"Dy": 3.63, "Sn": 3.63}, "method": "Learned potentials made this structure. NEP89 quenched the two films, and PET-MAD relaxed them, and then, with every mass set to 25 u, melted the middle of the stack at 5000 K, held it at 3200 K for 4.5 ps, cooled it to 1400 K in 9 ps and then to 100 K, and relaxed it. r²SCAN in our DFT code at 500 eV (PAW, Γ point, dipole correction) then relaxed it for up to 12 steps, towards 0.12 eV/Å. Atoms tagged 0 stayed where the potentials put them, and those tagged 2 moved as one body. The undoped stacks' and crystalline oxides' values were calculated beforehand in our DFT code, with the same PAW files. A threshold shift is the vacuum step of a blank, which is the same stack with a layer of HfO₂, less this stack's. The learned potential is poor for open 4f shells, so it melted Y in place of Dy, and only the DFT relaxation tells the two apart. There Dy is trivalent, with its 4f electrons held in the core, so their levels are left out of the gap.", "check_against_measurements": "This method missed its check: for six elements, differences between mean shifts were 0.32 V off, where 0.25 was allowed and predicting no change gives 0.44. That supports a large change's direction, and not its size. The other quantities are unchecked. Measured with Dy alone, in other stacks: about −0.25 V from a 1 nm cap, of which an unknown share reached the interface (Van Elshocht et al., Journal of Vacuum Science and Technology B 27, 209, 2009). No measured shift was compared for Sn.", "limits": "There is no silicon channel, gate metal or fixed charge, and the layer was put at the interface by hand. The potentials have no explicit long-range electrostatics. PET-MAD's energies favour large dipoles more than r²SCAN's do, so it probably exaggerates differences between layers. The slab's free faces can set its gap. The melt's height is fixed by an assumed volume for each oxide, which the added thickness mostly repeats.", "note": "This is one small glass. Its step scatters from glass to glass by 0.6 to 1.2 V, depending on the layer, so only the mean of many is a prediction. A state's shares are as our DFT code divides it among the atoms, and another division would give other shares.", "caution": "Some of these results are doubtful; see the notes after them.", "zero_of_the_shifts": "The blank only adds HfO₂ to HfO₂, which should shift nothing, yet its vacuum step lies 0.26 ± 0.05 V from that of the stack with no layer, for an unknown cause. So the zero of these shifts is unsure by about that much, and those from the blank were mostly more negative than the measured ones. This layer's mean shift is negative from the blank and positive from the stack with no layer, so the calculation doesn't show which way it moves a threshold.", "threshold_shift_of_all_cells_V": {"mean": -0.231, "standard_error": 0.069, "cells": 121, "mean_from_the_stack_with_no_layer": 0.03}, "r2SCAN": {"vacuum_step_hafnia_less_silica_eV": 0.311, "slab_gap_eV": 2.255, "highest_filled_state_shares": {"O": 0.96, "Si": 0.0, "Hf": 0.04, "Dy": 0.0, "Sn": 0.0}, "lowest_empty_state_shares": {"O": 0.58, "Si": 0.03, "Hf": 0.07, "Dy": 0.02, "Sn": 0.3}, "threshold_shift_V": -1.337, "largest_force_left_eV_per_angstrom": 0.119, "dopants": {"Dy": {"effective_coordination_number": 4.79, "oxygen_bond_angstrom": 2.233, "share_of_its_oxygens_on_Si": 0.47, "share_of_its_oxygens_on_Hf": 0.53}, "Sn": {"effective_coordination_number": 4.81, "oxygen_bond_angstrom": 2.026, "share_of_its_oxygens_on_Si": 0.26, "share_of_its_oxygens_on_Hf": 0.79}}, "Si_O_Si_bridges": 43, "oxygens_on_one_Si": 10, "O_O_bonds": 0}, "structure_from_the_learned_potentials": {"cell_angstrom": [10.5, 10.5, 29.0], "elements": "O Si O Si O O O O O O Si O Si O O O O Si O Si O O O Si O O Si O O O O Si Si Si O O Si O Si O O O O O O O Si Si Si O Si O Si Si O Si O O O O Si O Si Si O O O O O O Si O O Hf O O O O O O O Hf O O Hf O O Hf Hf Hf Hf O O O O O Hf O O O O O Hf O Hf Hf Hf O Hf O Hf Hf O O O Hf O Hf Hf O O O O Hf O O O O O O Hf O O Hf O O Hf O O Hf Hf O O O O O O O Dy O Dy Dy O Sn Dy Sn Sn O O O O O O O Sn O", "tags": "1000110001011011010110111001100111110001110011100010011110000100000001001121121222111222111222112121122121211221121121122122122221122211211222111111111111111111111111", "positions_angstrom": [[0.846, 0.724, 10.137], [8.499, 0.38, 6.303], [6.005, 5.307, 7.896], [9.253, 5.872, 6.838], [0.395, 3.073, 14.507], [7.124, 3.516, 9.66], [2.183, 1.842, 8.084], [8.112, 10.235, 7.747], [0.698, 2.908, 6.164], [6.331, 8.877, 9.016], [9.8, 2.844, 7.011], [10.3, 5.926, 10.176], [0.988, 2.057, 9.198], [5.594, 0.103, 7.277], [1.156, 3.527, 9.975], [6.624, 9.379, 11.524], [1.512, 9.627, 7.753], [6.453, 8.098, 10.415], [10.091, 1.973, 8.347], [9.357, 7.176, 9.682], [4.634, 3.924, 9.999], [7.318, 10.379, 5.291], [6.607, 0.846, 9.715], [4.735, 3.829, 11.684], [7.24, 1.685, 11.961], [7.854, 5.862, 6.006], [1.434, 7.113, 5.989], [0.93, 7.574, 14.146], [2.884, 8.374, 9.705], [1.994, 0.681, 5.724], [9.397, 4.352, 7.377], [4.392, 1.407, 13.635], [10.4, 10.014, 10.727], [1.959, 2.858, 15.094], [0.394, 9.872, 12.248], [5.086, 7.228, 10.667], [5.011, 2.874, 6.088], [5.503, 6.865, 5.788], [4.252, 7.87, 5.796], [7.86, 7.259, 10.392], [4.316, 10.294, 13.427], [8.898, 0.152, 10.978], [9.069, 6.907, 8.102], [4.816, 9.271, 5.08], [10.166, 8.601, 9.94], [2.48, 5.928, 10.382], [7.425, 3.25, 11.252], [2.5, 8.381, 8.144], [2.096, 2.129, 6.48], [8.59, 2.023, 6.281], [3.412, 7.253, 10.78], [5.71, 4.23, 5.507], [5.738, 3.947, 8.772], [1.114, 5.053, 10.648], [3.821, 4.851, 12.459], [7.287, 0.319, 11.083], [2.93, 1.862, 14.262], [1.685, 7.072, 7.609], [0.053, 6.23, 5.87], [9.991, 10.393, 5.997], [1.025, 9.971, 6.223], [6.317, 4.125, 12.03], [6.66, 10.376, 8.459], [6.28, 5.552, 6.295], [3.852, 8.416, 7.263], [5.303, 1.534, 5.206], [3.381, 3.003, 6.054], [5.571, 2.79, 7.633], [1.128, 8.597, 5.394], [4.497, 2.282, 12.252], [5.718, 0.02, 5.654], [2.946, 6.941, 5.303], [3.337, 4.176, 18.152], [9.45, 7.905, 14.466], [6.416, 9.219, 22.1], [0.911, 10.092, 20.279], [8.24, 3.568, 17.105], [6.413, 3.972, 22.101], [10.433, 8.647, 16.609], [8.166, 3.646, 23.912], [8.165, 8.898, 23.913], [4.663, 5.087, 22.395], [10.097, 0.935, 17.624], [9.945, 3.053, 19.408], [9.926, 2.607, 16.407], [9.914, 9.22, 22.097], [1.172, 1.204, 23.86], [8.164, 10.335, 22.387], [3.069, 6.357, 19.644], [1.559, 3.572, 18.756], [3.73, 8.382, 17.168], [9.917, 1.246, 21.906], [4.666, 1.204, 23.859], [2.912, 3.973, 22.102], [2.581, 9.149, 15.659], [8.226, 4.34, 14.463], [4.666, 10.334, 22.388], [4.792, 0.073, 20.156], [1.162, 3.644, 23.92], [2.749, 10.247, 17.801], [5.79, 4.261, 16.016], [6.415, 6.496, 21.91], [2.914, 7.75, 23.491], [7.824, 5.155, 20.277], [2.914, 2.497, 23.487], [10.087, 1.072, 19.743], [9.915, 2.5, 23.488], [4.698, 6.595, 18.071], [1.098, 10.291, 16.573], [1.16, 8.897, 23.914], [1.164, 5.085, 22.394], [2.817, 10.451, 19.744], [9.493, 6.266, 15.789], [2.917, 1.25, 21.9], [8.258, 0.207, 20.048], [8.941, 4.739, 18.75], [4.66, 3.644, 23.915], [6.367, 6.476, 19.579], [6.502, 10.334, 19.149], [9.918, 3.969, 22.101], [8.157, 1.207, 23.857], [9.877, 6.456, 18.85], [1.171, 6.457, 23.863], [1.163, 10.336, 22.386], [1.538, 5.055, 20.091], [2.919, 6.5, 21.907], [2.913, 9.225, 22.105], [9.914, 6.496, 21.91], [8.166, 6.456, 23.865], [0.254, 4.361, 17.328], [7.49, 5.629, 15.846], [6.413, 1.247, 21.901], [4.666, 8.894, 23.913], [6.415, 7.748, 23.492], [7.348, 5.856, 17.856], [6.513, 1.202, 17.692], [9.915, 7.752, 23.489], [4.722, 5.48, 20.299], [2.231, 6.654, 17.565], [6.412, 2.499, 23.485], [8.166, 5.086, 22.392], [4.665, 6.454, 23.869], [3.221, 8.349, 19.369], [3.965, 6.791, 15.446], [0.556, 0.236, 14.736], [6.611, 8.386, 19.293], [8.345, 9.613, 14.07], [3.051, 7.723, 12.28], [9.426, 0.852, 13.481], [0.926, 4.934, 12.306], [2.145, 9.402, 13.542], [2.587, 6.053, 13.724], [8.458, 1.719, 15.293], [0.308, 6.763, 17.204], [6.16, 9.328, 14.73], [4.045, 5.204, 16.646], [9.544, 4.826, 13.098], [1.58, 2.158, 16.53], [9.094, 6.718, 12.96], [2.667, 4.317, 15.27], [7.217, 7.388, 15.037], [1.755, 1.747, 19.419], [5.412, 9.254, 16.712], [8.957, 3.54, 11.695], [6.734, 2.402, 16.165], [5.647, 1.482, 14.709]]}, "structure_after_r2SCAN": {"cell_angstrom": [10.5, 10.5, 29.0], "elements": "O Si O Si O O O O O O Si O Si O O O O Si O Si O O O Si O O Si O O O O Si Si Si O O Si O Si O O O O O O O Si Si Si O Si O Si Si O Si O O O O Si O Si Si O O O O O O Si O O Hf O O O O O O O Hf O O Hf O O Hf Hf Hf Hf O O O O O Hf O O O O O Hf O Hf Hf Hf O Hf O Hf Hf O O O Hf O Hf Hf O O O O Hf O O O O O O Hf O O Hf O O Hf O O Hf Hf O O O O O O O Dy O Dy Dy O Sn Dy Sn Sn O O O O O O O Sn O", "tags": "1000110001011011010110111001100111110001110011100010011110000100000001001121121222111222111222112121122121211221121121122122122221122211211222111111111111111111111111", "positions_angstrom": [[0.815, 0.727, 10.171], [8.499, 0.38, 6.303], [6.005, 5.307, 7.896], [9.253, 5.872, 6.838], [0.232, 3.439, 14.407], [7.116, 3.488, 9.659], [2.183, 1.842, 8.084], [8.112, 10.235, 7.747], [0.698, 2.908, 6.164], [6.36, 8.871, 8.995], [9.8, 2.844, 7.011], [10.284, 5.905, 10.118], [0.986, 2.055, 9.204], [5.594, 0.103, 7.277], [1.163, 3.534, 9.947], [6.58, 9.379, 11.509], [1.512, 9.627, 7.753], [6.45, 8.09, 10.39], [10.091, 1.973, 8.347], [9.345, 7.168, 9.679], [4.618, 4.062, 9.938], [7.318, 10.379, 5.291], [6.467, 0.843, 9.7], [4.736, 4.052, 11.61], [7.157, 1.685, 11.941], [7.854, 5.862, 6.006], [1.434, 7.113, 5.989], [0.903, 7.724, 13.95], [2.911, 8.404, 9.679], [1.994, 0.681, 5.724], [9.397, 4.352, 7.377], [4.249, 1.706, 13.529], [10.28, 10.023, 10.675], [1.814, 3.198, 14.971], [0.122, 9.817, 12.226], [5.095, 7.216, 10.607], [5.011, 2.874, 6.088], [5.503, 6.865, 5.788], [4.252, 7.87, 5.796], [7.848, 7.252, 10.371], [4.166, 10.61, 13.251], [8.796, 0.212, 10.736], [9.069, 6.907, 8.102], [4.816, 9.271, 5.08], [10.139, 8.601, 9.887], [2.444, 5.989, 10.326], [7.409, 3.255, 11.262], [2.5, 8.381, 8.144], [2.096, 2.129, 6.48], [8.59, 2.023, 6.281], [3.433, 7.27, 10.747], [5.71, 4.23, 5.507], [5.738, 3.947, 8.772], [1.11, 5.072, 10.61], [3.92, 5.197, 12.311], [7.213, 0.332, 11.042], [2.816, 2.211, 14.168], [1.685, 7.072, 7.609], [0.053, 6.23, 5.87], [9.991, 10.393, 5.997], [1.025, 9.971, 6.223], [6.328, 4.203, 11.973], [6.66, 10.376, 8.459], [6.28, 5.552, 6.295], [3.852, 8.416, 7.263], [5.303, 1.534, 5.206], [3.381, 3.003, 6.054], [5.571, 2.79, 7.633], [1.128, 8.597, 5.394], [4.348, 2.548, 12.134], [5.718, 0.02, 5.654], [2.946, 6.941, 5.303], [3.295, 4.573, 17.957], [9.385, 8.142, 14.055], [6.377, 9.607, 21.781], [0.864, 10.424, 19.955], [8.092, 3.996, 16.848], [6.374, 4.361, 21.782], [10.298, 8.91, 16.138], [8.127, 4.035, 23.593], [8.127, 9.286, 23.594], [4.625, 5.475, 22.076], [10.007, 1.076, 17.39], [9.838, 3.325, 18.719], [9.785, 2.898, 16.452], [9.876, 9.609, 21.778], [1.133, 1.592, 23.541], [8.125, 10.724, 22.068], [2.994, 6.735, 19.359], [1.505, 3.95, 18.465], [3.682, 8.734, 16.872], [9.879, 1.634, 21.586], [4.627, 1.592, 23.54], [2.873, 4.362, 21.783], [2.449, 9.38, 15.39], [7.988, 4.556, 14.23], [4.627, 10.722, 22.068], [4.69, 0.457, 19.885], [1.124, 4.032, 23.601], [2.661, 10.613, 17.472], [5.665, 4.577, 15.798], [6.376, 6.885, 21.591], [2.875, 8.138, 23.172], [7.796, 5.589, 19.957], [2.875, 2.886, 23.168], [10.066, 1.395, 19.465], [9.876, 2.888, 23.169], [4.648, 6.983, 17.786], [0.977, 10.536, 16.278], [1.121, 9.286, 23.595], [1.126, 5.473, 22.075], [2.751, 10.809, 19.421], [9.364, 6.521, 15.407], [2.878, 1.639, 21.58], [8.261, 0.554, 19.823], [8.872, 5.256, 18.409], [4.622, 4.032, 23.596], [6.308, 6.919, 19.288], [6.462, 10.793, 19.018], [9.879, 4.358, 21.782], [8.119, 1.596, 23.538], [9.818, 6.956, 18.432], [1.132, 6.845, 23.544], [1.125, 10.725, 22.067], [1.427, 5.431, 19.788], [2.88, 6.888, 21.588], [2.874, 9.613, 21.786], [9.875, 6.884, 21.591], [8.128, 6.844, 23.546], [0.23, 4.844, 17.019], [7.346, 5.95, 15.523], [6.374, 1.635, 21.582], [4.627, 9.282, 23.594], [6.377, 8.136, 23.173], [7.283, 6.308, 17.539], [6.418, 1.584, 17.506], [9.876, 8.141, 23.17], [4.678, 5.9, 19.991], [2.187, 7.017, 17.245], [6.374, 2.887, 23.166], [8.128, 5.474, 22.073], [4.626, 6.842, 23.55], [3.166, 8.72, 19.064], [3.953, 7.079, 15.158], [0.577, 0.623, 14.457], [6.496, 8.842, 18.964], [8.265, 9.913, 13.805], [3.08, 7.912, 12.178], [9.321, 1.205, 13.368], [0.944, 4.957, 12.247], [2.075, 9.605, 13.316], [2.544, 6.279, 13.582], [8.413, 2.0, 15.207], [0.277, 7.036, 16.755], [6.085, 9.539, 14.311], [3.983, 5.563, 16.429], [9.568, 4.877, 13.113], [1.434, 2.534, 16.414], [9.182, 6.753, 12.685], [2.554, 4.634, 15.132], [7.145, 7.632, 14.548], [1.659, 2.139, 19.188], [5.312, 9.543, 16.248], [8.939, 3.438, 11.789], [6.647, 2.745, 15.939], [5.544, 1.827, 14.526]]}, "notes_on_the_results": {"known_limit": "Where our DFT code holds a lanthanide's 4f shell in the core, it uses pslibrary's PAW files with an added f projector. That projector was set by agreement with VASP, so a repeat in VASP isn't wholly independent. "}, "run_times": ["melt and quench of 2 cells with the learned potential PET-MAD, 64 runs (166 atoms): 2,540 to 7,335 s each on 4 vCPUs (AMD EPYC, Intel Xeon).", "r²SCAN relaxation in our DFT code, 127 runs (166 atoms): 110 to 2,167 s each on 16 vCPUs (AMD EPYC, Intel Xeon).", "HSE06 single point in our DFT code, 3 runs (166 atoms): 571 to 743 s each on 16 vCPUs (AMD EPYC)."]}